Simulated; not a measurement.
{"formula": "MgSiAsP", "space_group": "I2_12_12_1", "property": "point defect", "of": {"defect": "As on P's site"}, "method": {"name": "HSE06 supercell at one k-point, with the atoms held where r²SCAN left them after a search in PBEsol, and corrected for its size", "program": "VASP 6.6.1, with our DFT code for the band gap and the permittivities, and pydefect 0.10.1 for the correction"}, "notes": ["Charges from +2 to −2 were calculated, in a supercell of 48 atoms whose images lie 10.6 Å apart. There, at one mean-value k-point, away from Γ, VASP relaxed 16 defect structures with PBEsol, and then, with r²SCAN, the best at each charge that the defect held. A relaxation stops, often at its first step in the second functional, once it is predicted to gain under 4 meV more in the first or 8 meV in the second, and that gain is counted. One that runs out of steps may have up to 50 meV left. The size correction (after Kumagai and Oba) uses a static permittivity of 10.3 to 10.7 by axis.", "An electron that might trap itself beside it wasn't sought. Only the nearest neighbours are listed, so longer bonds may be left out.", "The remaining notes are on the crystal's structure and ground state.", "The gap in r²SCAN is typically 20 to 30% too narrow, by our tests."], "values": {"host_band_gap_eV": 1.89, "stable_charges": [0], "transition_levels": []}, "structure": {"cell": {"a": 5.78, "b": 5.853, "c": 10.44}, "sites": [["Mg", "4c", 0, 0.25, 0.1172], ["Si", "4c", 0, 0.25, 0.621], ["As", "4a", 0.2838, 0, 0.25], ["P", "4b", 0.25, 0.5452, 0]], "relaxed_in": "r²SCAN", "starting_structure": "a calculated one, made by putting other elements into a structure from the Materials Project or the Crystallography Open Database and relaxing it with the learned potential PET-OMat"}, "ground_state": {"method": "r²SCAN", "program": "our DFT code", "energy_above_hull_meV_per_atom": 5, "magnetic_order": "none"}, "notes_on_the_results": {"notes": ["VASP then ran HSE06 on two of the defect's structures and on the perfect cell, with the atoms held. Those are the states that were stable in r²SCAN or might become so, and the hybrid hasn't tested any other charge. The valence-band top is the perfect cell's highest level, moved by r²SCAN's step from its k-point to the true top, and the gap of 1.9 eV is HSE06's by our DFT code.", "The defect is neutral at every Fermi level, with no level found in the gap. No positive state was found to be stable in the gap (though the crossing (+1/0) lies only 0.14 eV inside the valence band). No negative state was found to be stable in the gap.", "Counting from the valence-band top, the study from r²SCAN's energies, in the same gap, has no level in the gap.", "At a charge of 0, it has 2 Si at 2.35 Å and 2 Mg at 2.62 Å, where P had 2 Si at 2.26 Å and 2 Mg at 2.56 Å."], "on_the_method": {"known_error": "This sort of defect wasn't checked systematically, but donors' levels deeper than 0.1 eV were 0.3 eV from measured ones on average, and anion vacancies' 0.5 eV."}}, "run_times": {"this_property": ["Our DFT code, r²SCAN single point (8 atoms, 72 k-points): 10 s on 4 vCPUs (AMD EPYC).", "Our DFT code, HSE06 single point with band energies (8 atoms, 4×4×4 k-mesh, bands at 3 k-points): 42 s on 16 vCPUs (AMD EPYC).", "Our DFT code, r²SCAN single point with band energies (8 atoms, 5×5×5 k-mesh, bands at 4 k-points): 11 s on 4 vCPUs (AMD EPYC).", "Our DFT code, r²SCAN DFPT Γ-point phonons, permittivity and Born charges with their ground state (8 atoms, 96 k-points, further k-points of its own for the field's response): 31 s on 16 vCPUs (AMD EPYC).", "pydefect, finite-size charge corrections, 16 runs: 2 to 3 s each on 4 vCPUs (AMD EPYC), summing to 33 s.", "Its runs, timed or not, include those on the perfect crystal, and the semilocal search for the defect's structures."]}}